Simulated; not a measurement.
{"formula": "Cs3Ce2AcS6", "space_group": "C2/m", "property": "band gap", "method": {"name": "HSE06, without phonons or spin–orbit coupling", "program": "dft", "known_error": "We have no test on such magnets, and in our tests on 44 magnetic insulators of 3d metals HSE06 missed the measured gap by 0.7 eV on average."}, "notes": ["Spin–orbit coupling, which is left out, splits a partly filled f shell, and may change this gap markedly.", "Coordinates of k are in the reciprocal axes of the conventional cell.", "The remaining notes are on the crystal's structure and ground state.", "r²SCAN leaves the 4f electron of trivalent Ce at the Fermi level, which can make an insulator a metal. A partly filled 4f shell has several states in r²SCAN, and a calculation can end in one that is up to 0.1 eV per atom above the lowest.", "r²SCAN+rVV10 can choose the wrong magnetic order, or give one to a crystal that really has none."], "caution": "The crystal's structure or ground state is in some doubt; see the notes after the results.", "structure": {"cell": {"a": 7.487, "b": 12.966, "c": 8.418, "beta": 107.25}, "sites": [["Cs", "2a", 0, 0, 0], ["Cs", "4g", 0, 0.3347, 0], ["Ce", "4h", 0, 0.1668, 0.5], ["Ac", "2d", 0, 0.5, 0.5], ["S", "4i", 0.2194, 0, 0.6894], ["S", "8j", 0.2353, 0.3281, 0.6901]], "relaxed_in": "r²SCAN+rVV10", "starting_structure": "a calculated one from the Alexandria database"}, "values": {"band_gap_eV": 3.01, "gap_type": "direct", "valence_top_at": "zone-boundary point k = (0, 1, 0)", "conduction_bottom_at": "zone-boundary point k = (0, 1, 0)", "least_direct_gap_eV": 3.01, "band_gap_with_spin_orbit_eV": null}, "ground_state": {"method": "r²SCAN+rVV10", "program": "dft", "energy_above_hull_meV_per_atom": 5, "band_gap_eV": 0.82, "band_gap_with_spin_orbit_eV": 0.79, "magnetic_order": "antiferromagnetic", "kind_of_order_is_decided_in_this_method": false}, "notes_on_the_results": {"notes": ["HSE06 with spin–orbit coupling isn't set up here for magnets. The change that the coupling makes in r²SCAN+rVV10 would leave a gap of 2.97 eV, but what it does to this partly filled shell there needn't hold in HSE06.", "The remaining notes are on the crystal's structure and ground state.", "The magnetic order is undecided, since the lowest states are too close to rank with confidence.", "The gap depends on the order: in r²SCAN+rVV10 and on the same k-points, another state, with a net moment of 2.0 μB per formula unit, has a gap that is 0.09 eV narrower."]}, "run_times": {"this_property": ["HSE06 single point with band energies (12 atoms, 3×3×3 k-mesh, bands at 5 k-points, spin-polarised): 5.7 min on 32 vCPUs (Intel Xeon)."]}}